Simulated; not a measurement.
{"formula": "KSr2PuBr8", "space_group": "P2/m", "property": "refractive index and optical absorption", "method": {"name": "r²SCAN+rVV10 by independent particles, moved to HSE06's gap, without excitons, local fields, phonons or spin–orbit coupling", "program": "dft", "known_error": "We have no test on magnets, and in our tests on 54 other crystals with direct gaps over 1.2 eV, it missed the refractive index measured below the gap by 3% on average."}, "notes": ["Spin–orbit coupling, which is left out, splits a partly filled f shell, and may change the gap and this spectrum markedly.", "The onsets share the error of HSE06's gap. We have no test on such magnets, and in our tests on four magnetic dioxides of actinides HSE06 missed the measured gap by 0.3 eV on average.", "Coordinates of k are in the reciprocal axes of the conventional cell.", "The remaining notes are on the crystal's structure and ground state.", "A partly filled 5f shell has several states in r²SCAN, and a calculation can end in one that is up to 0.1 eV per atom above the lowest, with another gap and another ranking of the magnetic orders.", "r²SCAN puts the filled 5f levels of plutonium too high and the empty ones too low, so the real gap may be much wider than r²SCAN's, as it was by 1.5 to 2 eV in our tests of three dioxides.", "With spin–orbit coupling a gap in r²SCAN+rVV10 is usually too narrow, so it needn't be nearer the real one than the gap without.", "r²SCAN+rVV10 can choose the wrong magnetic order, or give one to a crystal that really has none."], "caution": "Some of these results are doubtful; see the notes after them.", "structure": {"cell": {"a": 6.782, "b": 9.324, "c": 7.016, "beta": 90.1}, "sites": [["K", "1a", 0, 0, 0], ["Sr", "2l", 0.5, 0.2457, 0.5], ["Pu", "1b", 0, 0.5, 0], ["Br", "2m", 0.2542, 0, 0.3687], ["Br", "2n", 0.2453, 0.5, 0.3426], ["Br", "4o", 0.2464, 0.2757, 0.8557]], "relaxed_in": "r²SCAN+rVV10", "starting_structure": "a calculated one from the Alexandria database"}, "values": {"refractive_index_at_long_wavelengths": 1.67, "electronic_permittivity": 2.79, "refractive_index_at_589_nm": 1.69, "refractive_index_at_589_nm_by_polarisation": {"at 16° from c": 1.68, "at 16° from a": 1.69, "along b": 1.71}, "birefringence_at_long_wavelengths": 0.028, "birefringence_at_589_nm": 0.03, "abbe_number": 45, "onset_of_direct_absorption_at_1_per_μm_eV": 4.8, "onset_above_band_gap_eV": 1.35, "onset_of_direct_absorption_at_10_per_μm_eV": 5.96, "direct_absorption_at_589_nm_per_μm": 0, "efficiency_of_an_ideal_solar_cell_0.5_μm_thick_by_direct_absorption_percent": 0.1}, "ground_state": {"method": "r²SCAN+rVV10", "program": "dft", "energy_above_hull_meV_per_atom": 74, "magnetic_order": "ferromagnetic", "kind_of_order_is_decided_in_this_method": false}, "notes_on_the_results": {"notes": ["Every transition is moved up by 2.36 eV, which makes the least direct gap 3.48 eV, as in HSE06. The band gap in HSE06 is 3.45 eV, and without phonons nothing is absorbed between the two.", "The transition across r²SCAN+rVV10's least direct gap, at the zone-boundary point k = (0.5, 0, 0), is forbidden or nearly so: its Kane energy 2|p|²/m is under 0.01 eV. No transition at that point up to 3.0 eV higher has a mean Kane energy of 1 eV.", "Direct absorption that is under 1 per μm, but can still matter in a thick piece, begins at the least direct gap of 3.48 eV.", "Some polarisation reaches 1 per μm at 4.18 eV, and each has done so by 4.79 eV. But they don't all reach it at once until 5.11 eV.", "Up to 10 eV, the mean ε₂, smoothed by 0.1 eV, has peaks of 0.64 at 6.1 eV and 0.87 at 6.9 eV.", "The shift exceeds the gap that it corrects, so the strength of the absorption near the edge is uncertain. Where that absorption is strong, the index is uncertain too, even at long wavelengths. In a magnet one shift for all transitions is crude, and those within an ion's own shell, which colour many such crystals, are missing. With Pu, spin–orbit coupling could lower the edge by anything from almost nothing to about 1.2 eV, and no value from this spectrum is corrected for that. If p, d or f levels of Pu form a band edge, spin–orbit coupling mixes them, which can brighten a weak or forbidden transition, though not one that parity forbids, and can shrink the spread between polarisations. r²SCAN+rVV10 misplaces the f levels of Pu, so the transitions from or to them are unreliable.", "The remaining notes are on the crystal's structure and ground state.", "The ground state's moments on plutonium are the spins alone, without the orbital moments that spin–orbit coupling brings. The real moments on plutonium, and their order, may be quite different, or they may vanish.", "The magnetic order is undecided, since the lowest states are too close to rank with confidence."]}, "run_times": {"this_property": ["HSE06 single point with band energies (12 atoms, 3×3×3 k-mesh, bands at 7 k-points, spin-polarised): 4.0 min on 16 vCPUs (AMD EPYC).", "HSE06 single point with band energies (12 atoms, 3×3×3 k-mesh, bands at 7 k-points, spin-polarised): 13 min on 32 vCPUs (Intel Xeon).", "PBEsol+U single point, 2 runs (12 atoms, 8 k-points, spin-polarised): 19 to 32 s each on 4 vCPUs (Intel Xeon).", "PBEsol+U search for the lowest filling of the orbitals (12 atoms, 8 k-points, spin-polarised, light settings): 2.2 min on 4 vCPUs (Intel Xeon).", "r²SCAN+rVV10 single point with independent-particle optics, 2 runs (12 atoms, 96 k-points, spin-polarised): 1.9 min (1 k-point for the optics, 43 empty bands) and 12 min (97 empty bands, k·p interpolation between the k-points) on 16 vCPUs (Intel Xeon).", "Together these used 12 vCPU-hours."]}}